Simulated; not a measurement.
{"formula": "Ni7Ge2Si", "space_group": "I4/mmm", "property": "optical response and colour of a metal", "method": {"name": "r²SCAN", "program": "dft", "known_error": "In our tests on 21 metals, its reflectance near 633 nm missed the measured one by 4 percentage points in the median, but by 19 to 28 in copper, TiN and AuAl₂, and in an earlier test by 38 in VN."}, "notes": ["The spectrum is that of independent particles, without local fields or spin–orbit coupling. The free electrons' damping isn't calculated, but taken as 0.1 eV. The transitions between bands are smeared by 0.1 eV, and their lifetimes, which would smooth peaks and dips, are left out.", "A reflectance is a flat surface's at normal incidence, and the colour is that of its mirror reflection in daylight. They and ε are means over polarisations. The film is free-standing and has that mean ε, and the sunlight is AM1.5G. The sphere is far smaller than the wavelength, and a value for a range is a mean over photon energy.", "The lowest plasmon is taken as the first energy at which ε₁ rises through zero with an ε₂ under 2, or under 5 if that zero is sharp. The strongest peak of energy loss can lie far higher. Over 8 eV ε₁ often grazes zero, so the plasmon can be many eV wide, and another zero could have counted. Its energy hasn't been tested against measurement."], "structure": {"cell": {"a": 3.629, "c": 18.283}, "sites": [["Ni", "2a", 0, 0, 0], ["Ni", "4d", 0, 0.5, 0.25], ["Ni", "8g", 0, 0.5, 0.0874], ["Ge", "4e", 0, 0, 0.1691], ["Si", "2b", 0, 0, 0.5]], "relaxed_in": "r²SCAN", "starting_structure": "a calculated one from the Alexandria database"}, "values": {"unscreened_plasma_energy_of_free_electrons_eV": 4.17, "least_unscreened_plasma_energy_over_polarisations_eV": 4.05, "polarisation_of_plasmon_and_onset": "none, as they are those of the mean ε", "lowest_plasmon_eV": 18.43, "interband_onset_eV": null, "reflectance_percent": {"450 nm": 50, "550 nm": 60, "633 nm": 65, "650 nm": 66}, "permittivity_at_633_nm": {"ε1": -9.8, "ε2": 18}, "interband_ε2": {"0.5 eV": 73, "0.75 eV": 55, "1 eV": 43, "1.25 eV": 40, "1.5 eV": 32, "2 eV": 17, "3 eV": 8.7, "5 eV": 7.2}, "plasmonic_quality_−ε1/ε2_at_633_nm": 0.55, "colour_CIELAB": {"L*": 82, "a*": 0, "b*": 10, "C*": 10}, "sunlight_absorbed_by_an_opaque_piece_percent": 37, "daylight_through_a_10_nm_film_percent": 28, "width_of_hyperbolic_range_eV": 0.0, "absorption_of_a_small_sphere_in_water_um2_per_um3": {"400 to 700 nm": 21, "700 to 1350 nm": 3.9}, "mean_interband_ε2_from_800_to_2500_nm": 46}, "ground_state": {"method": "r²SCAN", "program": "dft", "energy_above_hull_meV_per_atom": 90, "magnetic_order": "none"}, "notes_on_the_results": {"notes": ["The free electrons' plasma energy is 4.17 eV (4.0 across c and 4.4 along c). The mean ε₁ first rises through zero at 3.12 eV, but with an ε₂ of 9.0 that is too damped to count as a plasmon. The lowest zero that is sharp, or has little loss, is the plasmon at 18.43 eV. By axis, the lowest plasmons are: none under 8 eV (a zero at 0.92 eV is too damped) across c and 7.21 eV (a zero at 3.36 eV is too damped) along c.", "The mean ε₂ of the transitions between bands is already over 1 at 0.3 eV, the lowest energy that is looked at, so no onset is given. A clear window, in which it stays under 1 just above the plasmon, is looked for only where the plasmon lies under 5 eV.", "At 633 nm, depending on the polarisation, it reflects 63% across c and 69% along c, a contrast of 6 points.", "The absorption of a small sphere of it in water has no strong, clear peak between 0.5 and 5 eV, but rises to 61 μm² per μm³ by 5 eV. The sphere's plasmon needs ε₁ near −3.5 and a small ε₂.", "From 3.75 eV to 4.23 eV, ε₁ is negative for one polarisation and positive for another, and that is the widest of several such stretches. But to count as hyperbolic it has to be larger in size than ε₂ in both, and no such range is 0.05 eV wide. Within that stretch it comes nearest at 3.88 eV, where ε is 0.84 + 7.6i across c and −0.86 + 8.1i along c."]}, "run_times": {"this_property": ["r²SCAN single point with independent-particle optics (10 atoms, 576 k-points, 156 bands, k·p interpolation between the k-points): 3.0 min on 4 vCPUs (Intel Xeon)."]}}